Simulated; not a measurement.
{"formula": "Cs2Ni3S4", "space_group": "P6_3/mmc", "property": "point defect", "of": {"defect": "N on S's site", "site": ["S", "4e", 0, 0, 0.1548]}, "method": {"name": "r²SCAN+rVV10 supercell at one k-point, searched from several starting structures in PBEsol, corrected for its size, and set against HSE06's band edges", "program": "VASP 6.6.1, with our DFT code for the band edges and the permittivity, our DFT code for the search for higher spins, and pydefect 0.10.1 for the correction", "known_error": "Twenty-four acceptors' levels were 0.26 eV from measured ones on average, and mostly too deep; formation energies were 0.5 eV off for Schottky and Frenkel pairs, nearly all in halides, and a like calculation of neutral oxygen vacancies was 0.8 eV off."}, "notes": ["N₂ is taken as no richer than at 1000 K and 1 bar, and all else is at 0 K.", "The remaining notes are on the crystal's structure and ground state.", "The gap in r²SCAN+rVV10 is typically 20 to 30% too narrow, by our tests."], "caution": "Some of these results are doubtful; see the notes after them.", "values": {"host_band_gap_eV": 2.38, "stable_charges": null, "transition_levels": [{"charges": "+1/0", "above_valence_band_eV": null, "below_conduction_band_eV": null}, {"charges": "0/-1", "above_valence_band_eV": null, "below_conduction_band_eV": null}], "formation_energy_with_fermi_level_at_valence_band_top_eV": {"+1": null, "0": null, "-1": 3.67}, "formation_energy_with_fermi_level_in_mid_gap_eV": null, "growth_for_these_energies": {"favours_the_defect": "most", "chemical_potentials_from_elements_at_0_K_eV": {"N": -1.03, "S": -1.44}, "in_equilibrium_with": ["N₂ gas at 1000 K and 1 bar", "elemental Ni", "solid Cs₂S from the Materials Project"]}, "unpaired_electrons": {"+1": null, "0": 1, "-1": 0}}, "structure": {"cell": {"a": 5.81, "c": 14.951}, "sites": [["Cs", "4f", "1/3", "2/3", 0.0877], ["Ni", "6h", 0.8337, 0.6674, 0.25], ["S", "4e", 0, 0, 0.1548], ["S", "4f", "1/3", "2/3", 0.6548]], "relaxed_in": "r²SCAN+rVV10", "starting_structure": "a calculated one from the Materials Project"}, "ground_state": {"method": "r²SCAN+rVV10", "program": "our DFT code", "energy_above_hull_meV_per_atom": 0, "magnetic_order": "none"}, "notes_on_the_results": {"notes": ["Charges from +1 to −1 were calculated, in a supercell of 54 atoms whose images lie 10.1 Å apart. There, at one mean-value k-point, away from Γ, VASP relaxed nine defect structures with PBEsol, and then, with r²SCAN+rVV10, the best at each charge that the defect held. A relaxation stops, often at its first step in the second functional, once it is predicted to gain under 4 meV more in the first or 8 meV in the second, and that gain is counted. One that runs out of steps may have up to 50 meV left. The size correction (after Kumagai and Oba) uses a static permittivity of 6.4 to 8.9 by axis. Of two sites it is on the one that is lowest at a charge of −1, by 0.06 eV in PBEsol. Its other charges were started only there, and on another site its levels may differ.", "Aligned by the mean electrostatic potential, HSE06's valence-band top lies 0.76 eV below r²SCAN+rVV10's, and its conduction-band bottom 0.53 eV above r²SCAN+rVV10's, whose gap is 1.09 eV with the supercell's settings. Unless it is said below, a deep level stays put while those edges move, so its depth changes by that edge's shift.", "At a charge of −1, it has 3 Ni at 1.87 Å, where S had 3 Ni at 2.20 Å, and lies 0.4 Å off the site. At a charge of 0, with one unpaired electron and 41% of the atoms' spin on one N, it has 3 Ni at 1.82 Å, where S had 3 Ni at 2.20 Å, and lies 0.6 Å off the site. At a charge of +1, with two unpaired electrons and 57% of the atoms' spin on one N and three Ni, it has 3 Ni at 1.83 Å, where S had 3 Ni at 2.20 Å, and lies 0.5 Å off the site.", "Where a closed shell's last filled and first empty orbitals lay close in energy and were at least partly localised, our DFT code relaxed it in r²SCAN+rVV10 both without spin and as a triplet. For the charge of +1, where they lay 0.04 eV apart, the triplet was then relaxed in VASP too, and there it lies 0.21 eV lower than the closed shell, and so takes its place. No state with opposed spins and no net moment was sought.", "The following capture's numbers are only for information, and aren't settled, since the energy of one of its two charges isn't. At a charge of −1 the defect can capture a hole from the valence-band top, which frees 1.43 eV. The energy that the atoms then give to phonons is uncertain, since before they move the captured carrier may lie partly in a band, so it isn't given, and nor is what follows from it. Any error in HSE06's gap passes into these energies.", "This method gives each carrier all of its band edge's move from r²SCAN to HSE06, or none of it, though a carrier may really take a part. Carriers that several atoms near the defect share are given none, which may leave the calculated state too low at a charge of +1 and 0. So the energy at a charge of +1 or 0 turns on that, and isn't settled. That leaves the list of stable charges, the formation energy in mid-gap and the levels (+1/0) and (0/−1) unsettled.", "These numbers aren't settled, and are only for information. In mid-gap the formation energy came out at 2.24 eV.", "Each charge's spin was chosen at a k-point that splits degenerate levels, and in PBEsol unless another came close there or a triplet was run as above, so a higher one may be the true one. Only the nearest neighbours are listed, so longer bonds may be left out.", "Another form of this crystal is 3 meV per atom lower, so this one may be unstable to a distortion that this supercell can't hold.", "With two or more holes, this defect may have a lower structure than the search found, since the atoms around it can then bond or move in more ways than were tried. So the values that this is likeliest to change aren't given, and the others are for the structures that were found."]}, "run_times": {"this_property": ["Our DFT code, r²SCAN single point, 2 runs (18 atoms): 14 s (32 k-points) and 19 s (147 k-points) on 4 vCPUs (AMD EPYC).", "Our DFT code, r²SCAN single point with band energies, 3 runs (18 atoms, 32 k-points): from 10 s (bands at 33 k-points) to 11 s (bands at 42 k-points) on 16 vCPUs (AMD EPYC), summing to 31 s.", "Our DFT code, HSE06 single point with band energies (18 atoms, 50 k-points, bands at 3 k-points): 3.4 min on 16 vCPUs (AMD EPYC).", "Our DFT code, r²SCAN single point with band energies (18 atoms, 50 k-points, bands at 4 k-points): 12 s on 4 vCPUs (AMD EPYC).", "Our DFT code, r²SCAN DFPT Γ-point phonons, permittivity and Born charges with their ground state (18 atoms, 81 k-points, further k-points of its own for the field's response): 85 s on 16 vCPUs (AMD EPYC).", "pydefect, finite-size charge corrections, 18 runs: 2 to 4 s each on 4 vCPUs (AMD EPYC), summing to 51 s.", "Our DFT code, r²SCAN+rVV10 relaxation of a supercell's atoms, to compare its spins, 2 runs (54 atoms, 1 k-point): 1.8 min (2 steps) and 6.1 min (spin-polarised, 3 steps) on 4 vCPUs (Intel Xeon).", "Its runs, timed or not, include those on the perfect crystal, and any on an element, but not those behind its hull of competing phases."]}}